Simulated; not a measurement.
{"formula": "CoAgAl2", "space_group": "P4/mmm", "property": "Bader charges", "method": {"name": "r²SCAN, with Bader's analysis of the density", "program": "our DFT code", "known_error": "In our tests on over 100 crystals, our DFT code's and VASP's mean charges of an element differed by 0.01 e in the median, and by about 0.3 e at most, in perchlorates, where our DFT code's match a calculation with all the electrons."}, "notes": ["A Bader charge is not an oxidation state: in a salt it's usually smaller, and in an alloy it also counts how the atoms share the space.", "Our own script averages the atoms' charges, and gives any maximum of the density on a bond between two like atoms of a non-metal or metalloid to those atoms.", "Electrons between the atoms, as in an electride, count as an atom's unless the density has a maximum there.", "The remaining notes are on the crystal's structure and ground state.", "r²SCAN puts the magnetic metals Cr, Fe and Co too low in energy beside many of their compounds, so one that has been made can seem unstable, most of all where that element is among its competing phases.", "r²SCAN can give a metal moments that are too large, or that the real one lacks, and can choose the wrong order."], "caution": "The crystal's structure or ground state is in some doubt; see the notes after the results.", "values": {"mean_charges_e": {"Co": -2.4, "Ag": -0.84, "Al": 1.62}, "mean_basin_volumes_Å3": {"Co": 20.1, "Ag": 20.1, "Al": 7.5}}, "structure": {"cell": {"a": 2.887, "c": 6.616}, "sites": [["Co", "1a", 0, 0, 0], ["Ag", "1b", 0, 0, 0.5], ["Al", "2h", 0.5, 0.5, 0.2068]], "relaxed_in": "r²SCAN", "starting_structure": "a calculated one from the Alexandria database"}, "ground_state": {"method": "r²SCAN", "program": "our DFT code", "energy_above_hull_meV_per_atom": 43, "magnetic_order": "antiferromagnetic", "kind_of_order_is_decided_in_this_method": false}, "notes_on_the_results": {"notes": ["The remaining notes are on the crystal's structure and ground state.", "The magnetic order is undecided, since the lowest states are too close to rank with confidence."]}, "run_times": {"this_property": ["Our DFT code, r²SCAN single point with Bader charges (8 atoms, 1,944 k-points, spin-polarised): 26 s on 16 vCPUs (AMD EPYC)."]}}